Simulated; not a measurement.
{"series": "Core levels after a step on bare InP(110): MMe₃ dissociates at its bond to Me", "what_changes": "the central atom M", "about": "These values are gathered from the members' own records, and the series may have further members that aren't given here. A pair of members is compared in the methods that have both. The methods disagree on it if two put it in opposite orders, each by more than any stated margin, and it's otherwise too close to tell if one is within that margin. Signs are counted likewise. A percentage is null where the mean size is within the margin. Agreement between methods doesn't show that they're right.", "quantities": [{"quantity": "C 1s binding energy from the clean face's vacuum level, in eV", "methods_and_checks": ["Plane-wave PAW DFT in VASP 6.6.1, as the difference of total energies with and without a core hole, corrected on a surface for the hole's periodic images. Each functional takes the same structure, which r²SCAN+rVV10 in our DFT code relaxed, mostly from a learned potential's proposal. Each element's binding energies are tied to one measured line, so the functionals' agreement on their size shows little, and it's their changes between members that test them. The runs have a frozen core, and on our test molecules r²SCAN's 2p shifts of Al, Si, P and S were on average 6 to 7% larger than all-electron PySCF's, by up to 0.6 eV, and some metals' were off by as large a share or more. A small shift whose initial- and final-state parts nearly cancel can be off by a larger one. A member with unlike atoms of an element gives the sort that its note names. Unless the quantity names an element, that atom can be of another element from one member to the next, as the one that binds comes first. Outside metals each face has its own zero, its vacuum level, so a change of binding energy between faces includes that of their potentials, and spectra wouldn't show it as it stands. Members can differ in their site and coverage, and their own records have the known errors."], "members": [{"member": "Al (monomer)", "note": "1s of C in CH3, bonded to 3 H, and to In of the surface; its sort is unchecked against measurements", "r²SCAN": 287.84, "HSE06": 287.83, "PBEsol": 287.95}, {"member": "In", "note": "1s of C in CH3, bonded to 3 H, and to In of the surface; its own record has a doubt; its sort is unchecked against measurements", "r²SCAN": 287.83, "HSE06": 287.82, "PBEsol": 287.94}], "agreement": {"margin": 0.1, "all methods": {"on_each_member's_sign": {"agree": 2, "disagree": 0}, "on_each_pair's_order": {"agree": 0, "disagree": 0, "too_close_to_tell": 1}}, "HSE06 against r²SCAN": {"on_each_member's_sign": {"agree": 2, "disagree": 0}, "on_each_pair's_order": {"agree": 0, "disagree": 0, "too_close_to_tell": 1}, "mean_difference": -0.01, "mean_absolute_difference_as_percent_of_the_mean_size": 0.0, "mean_absolute_difference_in_changes_between_members_as_percent_of_their_mean_size": null}, "PBEsol against r²SCAN": {"on_each_member's_sign": {"agree": 2, "disagree": 0}, "on_each_pair's_order": {"agree": 0, "disagree": 0, "too_close_to_tell": 1}, "mean_difference": 0.11, "mean_absolute_difference_as_percent_of_the_mean_size": 0.0, "mean_absolute_difference_in_changes_between_members_as_percent_of_their_mean_size": null}}}, {"quantity": "shift from the substrate's own line, of a surface atom that the species has changed, in eV", "methods_and_checks": ["Plane-wave PAW DFT in VASP 6.6.1, as the difference of total energies with and without a core hole, corrected on a surface for the hole's periodic images. Each functional takes the same structure, which r²SCAN+rVV10 in our DFT code relaxed, mostly from a learned potential's proposal. Each element's binding energies are tied to one measured line, so the functionals' agreement on their size shows little, and it's their changes between members that test them. The runs have a frozen core, and on our test molecules r²SCAN's 2p shifts of Al, Si, P and S were on average 6 to 7% larger than all-electron PySCF's, by up to 0.6 eV, and some metals' were off by as large a share or more. A small shift whose initial- and final-state parts nearly cancel can be off by a larger one. A member with unlike atoms of an element gives the sort that its note names. Unless the quantity names an element, that atom can be of another element from one member to the next, as the one that binds comes first. Outside metals each face has its own zero, its vacuum level, so a change of binding energy between faces includes that of their potentials, and spectra wouldn't show it as it stands. Members can differ in their site and coverage, and their own records have the known errors."], "members": [{"member": "Al (monomer)", "note": "3d5/2 of surface In bonded to 3 P, and to C of the species; its sort is unchecked against measurements", "r²SCAN": -0.31, "HSE06": -0.31, "PBEsol": -0.27}, {"member": "In", "note": "3d5/2 of surface In bonded to 3 P, and to C of the species; its own record has a doubt; its sort is unchecked against measurements", "r²SCAN": -0.39, "HSE06": -0.39, "PBEsol": -0.34}], "agreement": {"margin": 0.1, "all methods": {"on_each_member's_sign": {"agree": 2, "disagree": 0}, "on_each_pair's_order": {"agree": 0, "disagree": 0, "too_close_to_tell": 1}}, "HSE06 against r²SCAN": {"on_each_member's_sign": {"agree": 2, "disagree": 0}, "on_each_pair's_order": {"agree": 0, "disagree": 0, "too_close_to_tell": 1}, "mean_difference": 0.0, "mean_absolute_difference_as_percent_of_the_mean_size": 0.0, "mean_absolute_difference_in_changes_between_members_as_percent_of_their_mean_size": null}, "PBEsol against r²SCAN": {"on_each_member's_sign": {"agree": 2, "disagree": 0}, "on_each_pair's_order": {"agree": 0, "disagree": 0, "too_close_to_tell": 1}, "mean_difference": 0.045, "mean_absolute_difference_as_percent_of_the_mean_size": 12.9, "mean_absolute_difference_in_changes_between_members_as_percent_of_their_mean_size": null}}}]}